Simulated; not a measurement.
{"film": "amorphous InGaZnO₄ (cooled at 270 K/ps)", "defect": "an oxygen vacancy", "method": "Plane-wave PAW DFT in VASP 6.6.1, with the potentials In_d, Ga_d_GW, Zn, O and H, at 450 eV, in a periodic amorphous cell of about 72 metal atoms, made self-consistent at the one k-point (¼, ¼, ¼). Each run begins with a rough one in PBEsol, which in a charged cell gives a BRMIX warning, as it starts from neutral atoms. Every run is a single point at a structure that r²SCAN relaxed in our DFT code, in a cell that a learned potential had quenched. A defect's structure is a minimum from a search about one site. It needn't be the lowest there, nor its charge the stable one. The cell has one defect for about 100 O, and a uniform background cancels any charge. Its O are matched to the perfect film's by the least movement, which also names any vacant site, and a distance from the defect is from the nearest of that site and its H. r²SCAN and LAK are meta-GGAs, and HSE06 is a screened hybrid. A quadrupole coupling, as NMR sees it, is C_Q = eQV_zz/h, where V_zz is the largest principal value in size of the electric field gradient at the nucleus, with the atoms at rest and no spin. η is that tensor's asymmetry, from 0 to 1, and near 1 the sign of C_Q means little. Q is 2.85783 for ²H, −25.58 for ¹⁷O, 772 for ¹¹⁵In, 107 for ⁷¹Ga and 122 for ⁶⁷Zn, in mb (Pyykkö, Mol. Phys. 116, 1328, 2018), the last good to 8%. The cores are frozen, so their polarisation is left out. The atoms described are any H, any hydroxyl's O, the nearest metal to any H on metal and, where electrons are trapped, the nearby metal or pair of metals whose spheres gain most s electrons in r²SCAN. Beside an H, those must also match the metals that hold the electrons in our DFT code. If that leaves no O or no metal, the most changed one is added, which is that within 4 Å whose 1s level the defect moves most, up or down. In, Ga and Zn count as bonded to O within 2.65, 2.35 and 2.5 Å, and to H within 2.45, 2.2 and 2.25, and H to O within 1.3.", "film's_making": "The film is modelled by 8 cubic, periodic and stoichiometric cells of 168 atoms, with no surface and no hydrogen of their own. A learned potential cooled each from a melt, at 270 K/ps from 1,900 to 700 K, at no pressure. r²SCAN relaxed the cells to zero pressure, though a cube keeps a shear stress of about 1 GPa, and aged them: it put a vacancy (neutral, and +2) or a proton at each O, or a hydride beside each metal atom, relaxed, undid that and relaxed again, and kept any form that was over 0.04 eV lower with no O–O or metal–metal bond. A wider search can still find lower ones. A sputtered or ALD film isn't made so, and its structure may differ.", "known_errors": "Against PySCF's r²SCAN with all electrons in 11 small molecules, the gradients at In, Ga and Zn were on average 10 to 12% too small with the usual potentials, and 2 to 4% with semicore ones, which free the next s and p shells. With either they were about 4% too small at O, and 3% too large at H. In four cells of amorphous InGaZnO₄, semicore potentials raised In's by 10%, Ga's by 9% and Zn's by 4%. No value here is corrected for that. In five defects' cells with the usual potentials, a cutoff of 600 eV or four k-points moved an element's in r²SCAN by under 1% on average. No larger cell was tried, and no second code has repeated a film.", "lab_check": "Against seven measured couplings of Zn, Ga and O in crystalline oxides and hydroxides, r²SCAN's median miss was 20%, which misses our bar of 15%, LAK's 20% and HSE06's 18%. r²SCAN's were 20 to 26% too small at three Ga, 43% at the one Zn, and up to 17% too large at three O. With semicore potentials, which we tried afterwards, its median miss was 18%. We found none at In or H, or in a film.", "series": "Quadrupole couplings: oxygen vacancies in amorphous InGaZnO₄ (cooled at 270 K/ps)", "cell": {"name": "cell 3, site 167", "atoms_with_no_defect": "In24 Ga24 Zn24 O96", "side_Å": 13.01, "film's_density_g/cm³": 5.75}, "charge": "+2", "metals_about_the_vacant_site_in_the_perfect_film": "InGaZn", "atoms_within_4_Å_of_the_defect_or_described_below,_by_their_numbers_in_this_cell,_xyz_in_Å": "the vacant site: 0.00 0.00 0.00; Ga 34: -0.89 0.69 1.27; O 150: -1.69 0.23 -0.40; O 125: 0.66 0.16 2.18; Zn 65: -0.85 0.87 -2.05; O 77: 0.51 -0.60 -2.38; O 105: 1.19 -2.40 0.61; O 103: -0.45 2.52 1.08; In 18: 1.91 -1.76 -1.23; Zn 56: 0.89 -1.82 2.37; O 157: -1.50 -2.75 -0.26; O 119: 0.68 2.17 -2.32; O 163: -2.08 0.32 2.64; In 6: 0.00 3.53 -0.80; Zn 67: -3.43 1.30 -0.55; O 122: -2.07 2.95 -1.11; In 7: -3.08 -1.82 -1.28; In 16: 2.02 0.72 -3.29; Ga 46: 2.02 0.51 3.38", "about_this_form": ["This form is a minimum in r²SCAN, but not in HSE06. Relaxing it in HSE06 in our DFT code led to another structure, with a move of 0.8 Å and a formation energy about 0.1 eV lower. All values here, HSE06's included, are at r²SCAN's structure."], "nuclei": [{"nucleus": "¹⁷O of atom 150", "is": "the most changed O within 4 Å", "neighbours_(and_how_many_O_each_metal_has)": "Ga at 1.91 Å (4 O), Zn at 1.97 Å (4 O), Zn at 2.05 Å (5 O), In at 2.63 Å (6 O)", "from_the_defect_Å": 1.75, "in_the_perfect_film": "Zn at 1.87 Å (4 O), Zn at 1.98 Å (5 O), In at 2.08 Å (6 O), In at 2.22 Å (6 O)", "moved_from_there_Å": 1.69, "in_the_perfect_film_in_r²SCAN": {"C_Q_MHz": -1.8, "η": 0.43}, "C_Q_MHz": {"r²SCAN": -5.04, "LAK": -4.88, "HSE06": -5.18}, "η": {"r²SCAN": 0.65, "LAK": 0.65, "HSE06": 0.63}}, {"nucleus": "¹¹⁵In of atom 7", "is": "the most changed metal within 4 Å", "neighbours": "O at 2.04, 2.10, 2.23, 2.29, 2.33 and 2.63 Å; nearest metal Ga at 2.92 Å", "from_the_defect_Å": 3.8, "in_the_perfect_film": "O at 2.02, 2.08, 2.13, 2.25, 2.31 and 2.45 Å; nearest metal Ga at 2.99 Å", "moved_from_there_Å": 0.26, "in_the_perfect_film_in_r²SCAN": {"C_Q_MHz": 357, "η": 0.82}, "C_Q_MHz": {"r²SCAN": 184, "LAK": 181, "HSE06": 194}, "η": {"r²SCAN": 0.91, "LAK": 0.9, "HSE06": 0.91}}], "other_atoms_within_4_Å": {"columns": "the atom (and its neighbours), its distance from the defect in Å, C_Q in MHz in the perfect film in r²SCAN, the same here in r²SCAN, LAK and HSE06, and η here in r²SCAN", "rows": ["Ga 34 (4 O) 1.70 -17.1 19.3 19.2 19.9 0.29", "O 125 (Ga2Zn) 2.28 5.35 -6.31 -6.01 -6.51 0.84", "Zn 65 (4 O) 2.39 -21.8 23.6 24.1 23.7 0.58", "O 77 (In3Zn) 2.51 -2.55 2.33 2.24 2.39 0.98", "O 105 (In2Zn, was In2GaZn) 2.74 -1.40 5.28 4.91 5.54 0.45", "O 103 (InGa2) 2.78 4.10 4.70 4.37 4.87 0.34", "In 18 (5 O) 2.87 295 305 300 323 0.48", "Zn 56 (4 O) 3.12 -21.2 20.5 20.8 20.9 0.36", "O 157 (InGa2) 3.15 3.87 5.40 5.14 5.57 0.29", "O 119 (In3Zn) 3.25 3.33 3.76 3.54 3.95 0.98", "O 163 (Ga2Zn, was Ga2Zn2) 3.37 4.39 6.00 5.65 6.15 0.53", "In 6 (5 O) 3.62 359 345 341 361 0.41", "Zn 67 (5 O) 3.71 21.5 7.5 7.7 7.7 0.84", "O 122 (In2GaZn) 3.77 2.26 2.08 1.97 2.21 0.29", "In 16 (5 O) 3.93 218 -207 -206 -222 0.57", "Ga 46 (4 O) 3.97 22.7 17.0 16.9 17.7 0.54"]}, "run_times": ["r²SCAN ground state, with core levels and field gradients, in VASP, 2 runs (167 to 168 atoms): 620 to 626 s each on 16 vCPUs (AMD EPYC, Intel Xeon).", "LAK ground state, with core levels and field gradients, in VASP (167 atoms): 1,077 s on 16 vCPUs (AMD EPYC).", "HSE06 ground state, with core levels and field gradients, in VASP (167 atoms): 2,907 s on 16 vCPUs (AMD EPYC)."]}